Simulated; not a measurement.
{"formula": "Sr3CaAg4", "space_group": "Pm", "property": "Bader charges", "method": {"name": "r²SCAN, with Bader's analysis of the density", "program": "our DFT code", "known_error": "In our tests on over 100 crystals, our DFT code's and VASP's mean charges of an element differed by 0.01 e in the median, and by about 0.3 e at most, in perchlorates, where our DFT code's match a calculation with all the electrons."}, "notes": ["Sites are numbered by element in the order of the structure's list, and are given only where an element's atoms differ by 0.05 e or more.", "A Bader charge is not an oxidation state: in a salt it's usually smaller, and in an alloy it also counts how the atoms share the space.", "Our own script averages the atoms' charges, and gives any maximum of the density on a bond between two like atoms of a non-metal or metalloid to those atoms.", "Electrons between the atoms, as in an electride, count as an atom's unless the density has a maximum there."], "structure": {"cell": {"a": 6.281, "b": 4.728, "c": 24.538, "beta": 90.18}, "sites": [["Sr", "1a", 0, 0, 0], ["Sr", "1a", -0.0013, 0, 0.6598], ["Sr", "1a", 0.233, 0, 0.4951], ["Sr", "1a", 0.4744, 0, 0.327], ["Sr", "1a", 0.7514, 0, 0.8318], ["Sr", "1b", 0.2545, 0.5, 0.8791], ["Sr", "1b", 0.4922, 0.5, 0.7079], ["Sr", "1b", 0.7283, 0.5, 0.2057], ["Sr", "1b", 0.9754, 0.5, 0.3739], ["Ca", "1a", 0.2249, 0, 0.1596], ["Ca", "1b", 0.5036, 0.5, 0.0462], ["Ca", "1b", 0.7278, 0.5, 0.5409], ["Ag", "1a", 0.2421, 0, 0.7813], ["Ag", "1a", 0.4974, 0, 0.6097], ["Ag", "1a", 0.5058, 0, 0.9545], ["Ag", "1a", 0.7261, 0, 0.4497], ["Ag", "1a", 0.7324, 0, 0.1127], ["Ag", "1a", 0.9867, 0, 0.2758], ["Ag", "1b", -0.0037, 0.5, 0.0931], ["Ag", "1b", 0.0017, 0.5, 0.7583], ["Ag", "1b", 0.2227, 0.5, 0.2513], ["Ag", "1b", 0.246, 0.5, 0.5881], ["Ag", "1b", 0.489, 0.5, 0.425], ["Ag", "1b", 0.7421, 0.5, 0.9299]], "relaxed_in": "r²SCAN", "starting_structure": "a calculated one from the Materials Project"}, "values": {"mean_charges_e": {"Sr": 1.29, "Ca": 1.34, "Ag": -1.3}, "charges_of_unlike_sites_e": {"Ag1": -1.29, "Ag2": -1.3, "Ag3": -1.28, "Ag4": -1.29, "Ag5": -1.35, "Ag6": -1.29, "Ag7": -1.35, "Ag8": -1.27, "Ag9": -1.27, "Ag10": -1.32, "Ag11": -1.3, "Ag12": -1.29}, "mean_basin_volumes_Å3": {"Sr": 23.0, "Ca": 17.4, "Ag": 39.1}}, "ground_state": {"method": "r²SCAN", "program": "our DFT code", "energy_above_hull_meV_per_atom": 6, "magnetic_order": "none"}, "run_times": {"this_property": ["Our DFT code, r²SCAN single point with Bader charges (24 atoms, 112 k-points): 36 s on 16 vCPUs (AMD EPYC)."]}}